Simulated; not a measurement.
{"formula": "MgGa6Sn", "space_group": "Amm2", "property": "Mössbauer parameters", "of": {"nucleus": "119Sn"}, "method": {"name": "r²SCAN", "program": "dft", "known_error": "In our tests its isomer shifts missed 27 measured ones by 0.12 mm/s on average, and its splittings were typically a quarter off, and too large for tin(II)."}, "notes": ["The parameters are for atoms at rest. Velocities are for the γ ray of 23.87 keV. The splitting has the sign of eQVzz, for the excited level's tabulated quadrupole moment Q of −132 mb (Stone, IAEA, INDC(NDS)-0833, 2021).", "The isomer shift is against CaSnO₃ or SnO₂, from the density at the nucleus by a straight line that is fitted to the measured shifts of 27 sites. How well it ranks similar crystals hasn't been tested.", "Spin–orbit coupling is left out, which can move the gradients at and beside Sn. In our tests it moved some heavy elements' by next to nothing, and Bi's in Bi₂Se₃ by over half.", "The remaining notes are on the crystal's structure and ground state.", "r²SCAN puts grey tin, the reference for Sn, about 0.1 eV per atom too far below white tin, the metal (against the real difference in Mehl et al., arXiv:2010.07168). So a metal's formation energy can be about 0.1 eV too high for each Sn atom, as our fit to measured intermetallics also finds, with a wide scatter. That changes its energy above the hull only where elemental Sn is a competing phase."], "caution": "The crystal's structure or ground state is in some doubt; see the notes after the results.", "structure": {"cell": {"a": 3.859, "b": 9.32, "c": 8.623}, "sites": [["Mg", "2a", 0, 0, 0], ["Ga", "2a", 0, 0, 0.4697], ["Ga", "2b", 0.5, 0, 0.2481], ["Ga", "4d", 0, 0.2377, 0.2905], ["Ga", "4e", 0.5, 0.2598, 0.538], ["Sn", "2b", 0.5, 0, 0.7233]], "relaxed_in": "r²SCAN", "starting_structure": "a calculated one from the Alexandria database"}, "values": {"sites": {"Sn": {"isomer_shift_mm_per_s": 2.54, "quadrupole_splitting_mm_per_s": 0.59, "Vzz_1e21_V_per_m2": -7.02, "asymmetry": 0.33, "Vzz_axis": "along c"}}}, "ground_state": {"method": "r²SCAN", "program": "dft", "energy_above_hull_meV_per_atom": 148, "magnetic_order": "none"}, "notes_on_the_results": {"notes": ["By Löwdin's projections, Sn's valence shell holds 1.49 s and 2.48 p electrons, of which the p orbital along the axis of Vzz holds 0.92 electrons, and the two across it 0.78 each on average. These counts move charge from anions to cations, so they compare only between sites with like neighbours, and to about 0.03 electron. In our tests an imbalance of under 0.2 electron followed the gradient poorly. In a few test crystals an s electron was worth about +3.6 mm/s of shift, and a p electron −0.4.", "The remaining notes are on the crystal's structure and ground state.", "The crystal's relaxation moved far from the starting structure."]}, "run_times": {"this_property": ["r²SCAN single point with electric field gradients, 2 runs (8 atoms): 17 s (1,200 k-points) and 28 s (2,600 k-points) on 16 vCPUs (AMD EPYC).", "r²SCAN single point (8 atoms, 576 k-points): 40 s on 4 vCPUs (AMD EPYC).", "Together these used 15 vCPU-minutes."]}}